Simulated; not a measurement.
{"formula": "Cu2CoGeSe4", "space_group": "I-4", "property": "effective masses", "method": {"name": "r²SCAN without spin–orbit coupling or phonons, as the bare bands' conductivity masses, averaged over each edge's carriers at 300 K", "program": "The DFT code and BoltzTraP2 26.3.1", "known_error": "We have no test on magnets, whose masses depend strongly on the functional."}, "notes": ["A carrier's mass is the harmonic mean over directions.", "The distance to the next band is the least at one k-point, among the states within 0.1 eV of the edge.", "The masses are averaged over magnetic domains.", "The moments are held in their order, which a real crystal may have lost at 300 K. Another order, even of nearly the same energy, can halve or double a heavy mass.", "The remaining notes are on the crystal's structure and ground state.", "r²SCAN can choose the wrong magnetic order, or give one to a crystal that really has none."], "caution": "Some of these results are doubtful; see the notes after them.", "values": {"electron_mass_mₑ": 0.52, "electron_masses_by_direction_mₑ": {"in the ab plane": 0.51, "along c": 0.55}, "electron_density_of_states_mass_mₑ": 0.63, "effective_density_of_conduction_states_at_300_K_per_cm3": 1.3e+19, "distance_to_the_next_conduction_band_of_its_spin_eV": 0.35, "hole_mass_mₑ": 0.7, "hole_masses_by_direction_mₑ": {"in the ab plane": 0.8, "along c": 0.56}, "hole_density_of_states_mass_mₑ": 0.81, "effective_density_of_valence_states_at_300_K_per_cm3": 1.8e+19, "distance_to_the_next_valence_band_of_its_spin_eV": 0.23}, "structure": {"cell": {"a": 5.55, "c": 11.062}, "sites": [["Cu", "2a", 0, 0, 0], ["Cu", "2c", 0, 0.5, 0.25], ["Co", "2b", 0, 0, 0.5], ["Ge", "2d", 0, 0.5, 0.75], ["Se", "8g", 0.2492, 0.2502, 0.3769]], "relaxed_in": "r²SCAN", "starting_structure": "a calculated one from the Materials Project"}, "ground_state": {"method": "r²SCAN", "program": "dft", "energy_above_hull_meV_per_atom": 2, "magnetic_order": "antiferromagnetic"}, "notes_on_the_results": {"notes": ["The gap of these bands, 0.50 eV, is well under HSE06's, 1.29, but HSE06 can overstate the gaps of such compounds, so either may be the nearer.", "The real crystal may be a metal, without these band edges.", "The magnetic cell is twice as large as the crystal's primitive cell. That folds the bands, so the next band can be the same one, brought from another wavevector.", "The remaining notes are on the crystal's structure and ground state.", "Without a U, the gap in r²SCAN of a compound with moments on an open d shell can be several times too narrow."]}, "run_times": {"this_property": ["r²SCAN single point with band energies, 5 runs (16 atoms, 126 k-points, spin-polarised): from 38 s (bands at 85 k-points) to 4.9 min (bands at 320 k-points) on 16 vCPUs, summing to 13 min.", "BoltzTraP2, band interpolation and Boltzmann transport (16 atoms, 14 bands, 603 irreducible k-points): 11 s on 4 vCPUs (AMD EPYC).", "Together these used 3.4 vCPU-hours."]}}